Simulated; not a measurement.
{"film": "amorphous Ga–Zn oxide (Ga:Zn = 1:5)", "defect": "an oxygen vacancy", "method": "Plane-wave PAW DFT in VASP 6.6.1, with the potentials In_d, Ga_d_GW, Zn, O and H, at 450 eV, in a periodic amorphous cell of about 72 metal atoms, made self-consistent at the one k-point (¼, ¼, ¼). Each run begins with a rough one in PBEsol, which in a charged cell gives a BRMIX warning, as it starts from neutral atoms. Every run is a single point at a structure that r²SCAN relaxed in our DFT code, in a cell that a learned potential had quenched. A defect's structure is a minimum from a search about one site. It needn't be the lowest there, nor its charge the stable one. The cell has one defect for about 100 O, and a uniform background cancels any charge. Its O are matched to the perfect film's by the least movement, which also names any vacant site, and a distance from the defect is from the nearest of that site and its H. The O K edge is the absorption of X-rays by one O's 1s electron, in the dipole approximation, as the mean of three polarisations. The cell is made self-consistent, without spin, with a whole 1s electron or half of one taken from that O and from the cell, in the meta-GGA r²SCAN or LAK. With that density held, the empty levels are found at four special k-points. A line's energy is its level, plus the cost in total energy of the whole hole in the same functional, plus one constant for each method, which puts crystalline ZnO's highest peak at 537.6 eV, the median of seven published spectra, which span 1.1 eV. Lines are Gaussians, 1 eV wide at half height, and there are no vibrations or excitations of a second electron. Everything is for 528 to 548 eV. The edge is where the cross-section first reaches 0.25 Mb, the mean energy is weighted by it, and a peak is a maximum that stands out by 3% of the highest. An initial-state shift is the depth of r²SCAN's 1s level with no hole, less the mean in the perfect cell. For that, the levels of the half of the atoms that lie furthest from the defect are aligned with the perfect cell's. The O is the hydroxyl's, or at a vacancy the one within 4 Å whose level the vacancy changes most, up or down. It's compared with the O at the same site of the perfect film. A film's spectrum would be the mean over all its O. The initial-state shifts aren't corrected for the charged defect's periodic images or background. In, Ga and Zn count as bonded to O within 2.65, 2.35 and 2.5 Å, and to H within 2.45, 2.2 and 2.25, and H to O within 1.3.", "film's_making": "The film is modelled by 7 cubic, periodic and stoichiometric cells of 150 atoms, with no surface and no hydrogen of their own. A learned potential cooled each from a melt, at 30 K/ps from 1,900 to 700 K, at no pressure. Most compositions were cooled more slowly, but those like this one then tend to crystallise. 1 more of this film's cells was dropped for beginning to crystallise. r²SCAN relaxed the cells to zero pressure, though a cube keeps a shear stress of about 1 GPa, and aged them: it put a vacancy (neutral, and +2) or a proton at each O, or a hydride beside each metal atom, relaxed, undid that and relaxed again, and kept any form that was over 0.04 eV lower with no O–O or metal–metal bond. A wider search can still find lower ones. A sputtered or ALD film isn't made so, and its structure may differ.", "known_errors": "At three sites in r²SCAN with a whole hole, a 3×3×3 mesh in place of the four k-points changed the cross-section by 1% on average, and moved the edge and peaks by at most 0.1 eV, though a faint peak can come or go. No larger cell was tried, and no second code has repeated a spectrum.", "lab_check": "Six measured peaks of crystalline β-Ga₂O₃, In₂O₃ and Mg(OH)₂ were compared with our nearest ones. On the scale that we had fixed beforehand, from the highest peaks of ZnO and MgO, r²SCAN's with a whole hole were 1.0 eV off on average, or 30% of the peaks' spacing, which misses our bar of 15%. That matched different peaks of MgO, so after seeing the spectra we set the scale here on ZnO alone. On it the miss is 0.5 eV (15%) with a whole hole in either functional, which is no fresh test. Half a hole does as well on the oxides, but gives no separate first peak in the hydroxide. The heights weren't checked, and we found no measured spectrum of a film like these or of a defect.", "series": "O K edges: oxygen vacancies in amorphous Ga–Zn oxide (Ga:Zn = 1:5)", "cell": {"name": "cell 1, site 86, from a later search", "atoms_with_no_defect": "Ga12 Zn60 O78", "side_Å": 12.43, "film's_density_g/cm³": 5.27}, "charge": "+2", "metals_about_the_vacant_site_in_the_perfect_film": "GaZn3", "atoms_within_4_Å_of_the_defect_or_described_below,_by_their_numbers_in_this_cell,_xyz_in_Å": "the vacant site: 0.00 0.00 0.00; Zn 64: 1.72 1.40 0.19; Zn 22: -2.08 0.61 -1.08; O 73: 0.41 2.23 1.23; Zn 14: -1.10 1.23 2.25; O 95: 1.19 -1.71 -1.96; O 83: -2.56 0.90 0.91; O 88: 1.45 -2.25 1.08; Ga 0: 2.29 -1.73 -0.45; O 119: 2.94 0.00 -0.20; O 118: -1.25 -0.25 -2.70; Ga 3: 0.15 -1.94 2.38; Ga 8: -0.50 -1.91 -2.52; O 89: -1.68 2.53 -1.14; O 132: -0.71 -0.49 3.20; Zn 25: -0.66 3.59 0.16; O 117: -1.20 -3.02 1.73; O 75: -1.56 -3.01 -1.52; O 102: 2.47 2.45 -1.32; Ga 2: -2.13 -3.09 0.16", "about_this_form": ["The film doesn't go back once this defect is undone, so its changes include a lasting rearrangement."], "O": "atom 83", "is": "the most changed O within 4 Å", "neighbours_(and_how_many_O_each_metal_has)": "Zn at 2.00 Å (4 O), Zn at 2.01 Å (4 O), Zn at 2.05 Å (4 O), Zn at 2.06 Å (4 O)", "from_the_defect_Å": 2.86, "in_the_perfect_film": "Zn at 1.85 Å (3 O), Zn at 1.94 Å (4 O), Zn at 1.95 Å (4 O)", "moved_from_there_Å": 0.42, "initial-state_shift_in_r²SCAN_eV": 0.3, "of_which_the_change_from_the_perfect_film_eV": 0.67, "absorption_in_the_perfect_film": {"cross-section_in_Mb_at_every_0.5_eV_from_528_eV": {"r²SCAN, whole hole": "0.00 0.00 0.00 0.00 0.01 0.04 0.11 0.27 0.50 0.67 0.73 0.81 0.94 1.02 0.91 0.76 0.71 0.65 0.55 0.53 0.57 0.54 0.53 0.56 0.58 0.58 0.51 0.43 0.40 0.39 0.38 0.40 0.45 0.47 0.43 0.39 0.35 0.36 0.39 0.37 0.35", "r²SCAN, half a hole": "0.00 0.00 0.00 0.01 0.03 0.08 0.18 0.34 0.49 0.56 0.63 0.77 0.96 1.06 1.02 0.99 0.97 0.81 0.66 0.67 0.68 0.66 0.66 0.70 0.75 0.71 0.59 0.52 0.50 0.47 0.46 0.51 0.55 0.55 0.49 0.42 0.41 0.43 0.42 0.40 0.42", "LAK, whole hole": "0.00 0.00 0.00 0.00 0.01 0.05 0.14 0.34 0.57 0.68 0.71 0.82 0.97 0.99 0.83 0.70 0.67 0.60 0.52 0.52 0.56 0.53 0.53 0.56 0.58 0.55 0.47 0.39 0.38 0.37 0.38 0.40 0.45 0.45 0.40 0.36 0.33 0.35 0.37 0.35 0.34"}, "peaks_in_eV_(and_Mb)": {"r²SCAN, whole hole": "534.4 (1.02), 538.0 (0.57), 540.3 (0.59), 544.4 (0.47), 547.1 (0.39)", "r²SCAN, half a hole": "534.5 (1.06), 540.0 (0.75), 544.2 (0.56)", "LAK, whole hole": "534.3 (1.00), 538.0 (0.56), 540.1 (0.58), 544.2 (0.45), 547.0 (0.37)"}, "edge_eV": {"r²SCAN, whole hole": 531.46, "r²SCAN, half a hole": 531.23, "LAK, whole hole": 531.31}, "mean_energy_eV": {"r²SCAN, whole hole": 538.5, "r²SCAN, half a hole": 538.67, "LAK, whole hole": 538.38}}, "absorption_with_the_defect": {"cross-section_in_Mb_at_every_0.5_eV_from_528_eV": {"r²SCAN, whole hole": "0.00 0.00 0.00 0.00 0.00 0.01 0.05 0.21 0.55 0.76 0.73 0.72 0.75 0.85 1.06 1.12 0.96 0.80 0.71 0.66 0.66 0.62 0.51 0.45 0.43 0.43 0.45 0.47 0.48 0.47 0.48 0.46 0.43 0.43 0.39 0.35 0.33 0.31 0.30 0.31 0.32", "r²SCAN, half a hole": "0.00 0.00 0.00 0.00 0.01 0.04 0.14 0.36 0.58 0.65 0.68 0.71 0.74 0.89 1.09 1.17 1.15 1.05 0.90 0.87 0.90 0.77 0.65 0.58 0.55 0.55 0.58 0.59 0.59 0.59 0.58 0.56 0.54 0.49 0.45 0.41 0.38 0.36 0.36 0.36 0.36", "LAK, whole hole": "0.00 0.00 0.00 0.00 0.00 0.02 0.10 0.36 0.67 0.71 0.65 0.66 0.72 0.87 1.07 1.08 0.91 0.76 0.68 0.63 0.63 0.58 0.48 0.43 0.41 0.41 0.43 0.45 0.46 0.46 0.46 0.44 0.42 0.41 0.38 0.34 0.32 0.30 0.30 0.31 0.32"}, "peaks_in_eV_(and_Mb)": {"r²SCAN, whole hole": "532.6 (0.77), 535.3 (1.13), 541.9 (0.48)", "r²SCAN, half a hole": "535.6 (1.17), 537.8 (0.91), 542.6 (0.60)", "LAK, whole hole": "532.3 (0.72), 535.2 (1.11), 542.0 (0.46)"}, "edge_eV": {"r²SCAN, whole hole": 531.57, "r²SCAN, half a hole": 531.29, "LAK, whole hole": 531.33}, "mean_energy_eV": {"r²SCAN, whole hole": 538.35, "r²SCAN, half a hole": 538.53, "LAK, whole hole": 538.25}}, "change_from_the_perfect_film_eV": {"edge": {"r²SCAN, whole hole": 0.11, "r²SCAN, half a hole": 0.05, "LAK, whole hole": 0.01}, "mean energy": {"r²SCAN, whole hole": -0.15, "r²SCAN, half a hole": -0.14, "LAK, whole hole": -0.13}}, "run_times": ["r²SCAN ground state, with core levels and field gradients, in VASP, 2 runs (149 to 150 atoms): 291 to 583 s each on 16 vCPUs (AMD EPYC, Intel Xeon).", "r²SCAN single point with a core hole, and its absorption at that density, in VASP, 2 runs (149 to 150 atoms): 1,598 to 2,006 s each on 16 vCPUs (AMD EPYC).", "r²SCAN single point with half a core hole, and its absorption at that density, in VASP, 2 runs (149 to 150 atoms): 1,283 to 1,488 s each on 16 vCPUs (AMD EPYC).", "LAK single point with a core hole, and its absorption at that density, in VASP, 2 runs (149 to 150 atoms): 1,383 to 2,118 s each on 16 vCPUs (AMD EPYC, Intel Xeon).", "LAK ground state, with core levels and field gradients, in VASP, 2 runs (149 to 150 atoms): 425 to 472 s each on 16 vCPUs (AMD EPYC, Intel Xeon)."]}